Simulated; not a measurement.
{"formula": "SnOF2", "space_group": "P2_1", "property": "spin–orbit splittings at the band edges", "method": {"name": "r²SCAN with spin–orbit coupling", "program": "dft", "known_error": "In our tests on 11 semiconductors with no atom heavier than tellurium, r²SCAN's split-off energies were typically 5% under the measured ones (in Carrier and Wei, arXiv:cond-mat/0403409), while its gaps are usually too narrow, and its spin splittings have had only one test against measurement (Sakano et al., arXiv:1205.3005)."}, "notes": ["The bands, and so the gap, were made self-consistent with spin–orbit coupling, with no atom moved.", "Coordinates of k are in the reciprocal axes of the conventional cell.", "The remaining notes are on the crystal's structure and ground state.", "The gap of an oxide of Zn, Cd, In or tetravalent Sn in r²SCAN is often half the real one."], "structure": {"cell": {"a": 4.975, "b": 7.377, "c": 5.576, "beta": 101.3}, "sites": [["Sn", "2a", -0.0046, 0, 0.1776], ["Sn", "2a", 0.4702, 0.2118, 0.5755], ["O", "2a", 0.2015, 0.282, 0.7665], ["O", "2a", 0.3336, 0.9536, 0.4592], ["F", "2a", 0.2017, 0.2485, 0.2446], ["F", "2a", 0.2265, 0.6347, 0.6085], ["F", "2a", 0.2335, 0.9333, 0.9603], ["F", "2a", 0.2707, 0.6013, 0.1252]], "relaxed_in": "r²SCAN", "starting_structure": "a calculated one from the Open Quantum Materials Database"}, "values": {"r²SCAN_gap_without_the_coupling_eV": 2.04, "r²SCAN_gap_with_the_coupling_eV": 2.04, "valence_top_at": "zone-boundary point k = (0.5, 0, 0)", "conduction_bottom_at": "Γ", "valence_spin_splitting_meV": 0, "valence_spin_splitting_coefficient_α_eV_Å": "under 0.05", "conduction_spin_splitting_meV": 0, "conduction_spin_splitting_coefficient_α_eV_Å": "under 0.05"}, "ground_state": {"method": "r²SCAN", "program": "dft", "energy_above_hull_meV_per_atom": 111, "magnetic_order": "none"}, "notes_on_the_results": {"notes": ["Without the coupling, neither edge is a threefold level that lies clear of the other bands, so no split-off energy is given.", "Spins at the valence edge: the band's two branches lie within 1 meV of each other. Near the zone-boundary point k = (0.5, 0, 0) they have no splitting that is linear in k, or one with a coefficient under 0.05 eV Å. The fit gives about 0.011, which is too small to be resolved here.", "Spins at the conduction edge: the band's two branches lie within 1 meV of each other. Near Γ they have no splitting that is linear in k, or one with a coefficient under 0.05 eV Å. The fit gives about 0.013, which is too small to be resolved here."]}, "run_times": {"this_property": ["r²SCAN+SOC single point with band energies (16 atoms, 48 k-points, with a search for the band edges over many further k-points): 30 s on 16 vCPUs (AMD EPYC)."]}}